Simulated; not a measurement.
{"step": "BF* + H* → HF* + B*", "face": "Ir(211)", "about": "Part of a network of reactions for the thermal atomic layer deposition of Ir on itself. The slab was cut from the crystal at rev-vdW-DF2's lattice (a = 3.859 Å), and is 8.5 Å thick, with its lowest 50% of atoms held. It has (111) terraces three atoms wide, between (100) steps. In rev-vdW-DF2's tests of this slab with Cl, CO and an adatom, a finer k-mesh than the energies' moved an energy of adsorption by up to 0.008 eV (0.4%), a wider cell (where the site was the same) by 0.009 eV (0.5%), and more held layers by 0.02 eV (1.2%), where the percentages are of those energies' mean size.", "method": "Plane-wave PAW DFT in our DFT code. rev-vdW-DF2 made the structures and vibrations, from starts that learned potentials proposed, and r²SCAN+rVV10, optB88-vdW and RPBE are single points on those structures. optB88-vdW is close kin to rev-vdW-DF2, so their agreement shows little, and RPBE has no dispersion, so it binds large fragments too weakly. A star marks what is adsorbed. Each fragment is alone in its cell on a clean face, where a film that grows is crowded and rough. Energies are electronic, with no zero-point energy unless they say so. The slab is Ir72, with its lowest 36 atoms held, in a cell of 1.09 nm² by 25 Å, with a dipole correction. Its k-mesh is 2×2 shifted for structures and 3×3 shifted for energies, which are extrapolated from a Gaussian smearing of 0.2 eV. Each energy had a search for lower electronic states. rev-vdW-DF2's also tested for a magnet, and the other methods have spin only where it found one. Wavenumbers are with the slab held still, so by the reduced mass the stretch of a bond to one of its atoms is too low, by up to about half where that atom is much the lighter. Reactants and products are each at their lowest found, and apart, from runs that aren't among those timed here. Atoms count as bonded within 1.22 times the sum of their covalent radii plus 0.1 Å, and hollows of different stacking aren't told apart.", "search": "The learned potential PET-MAD began 18 scans and 40 guesses with the bonds half made, and refined the lowest, which it also tried at 24 other places. Another learned potential climbed from 32 copies of the lowest tops. DFT tried 2 of the lowest paths, and a lower one may exist. Moves between sites and conformers are taken to be faster than the step. One calculator jumped between all these structures, which is the likely cause of any warning on its trajectory's energy.", "known_errors": ["Against 15 barriers of small molecules on Ru, Rh, Ir and NiAl, derived from measurements (three are those of functionals that match molecular beams, one of them RPBE), the mean absolute error was 0.41 eV (46% of the mean size) in rev-vdW-DF2, 0.50 (55%) in r²SCAN+rVV10, 0.35 (39%) in optB88-vdW and 0.16 (18%) in RPBE. On average rev-vdW-DF2 put the 7 from the gas 0.56 eV (77%) too low, the 5 splittings on the surface 0.29 eV (31%) too low and the 3 recombinations 0.28 eV (22%) too high. In rev-vdW-DF2, 29 differences between them of over 0.2 eV (0.87 on average) were 58% off, and 86% had the right sign. So rev-vdW-DF2 missed our pass mark (0.2 eV and 25%, with differences under 50% off and 85% right in sign). RPBE met it. Trends between faces are barely tested. No measured case had a halogen, a precursor or a large ligand, or was on Mo or a silicide.", "A random 162 steps were searched again on PET-MAD alone, about three times as hard and from another seed. In rev-vdW-DF2 its top was over 0.1 eV lower (about 14% of a typical barrier) in 24, and that much higher in 11. Only 10 of the lower ones were converged saddles that lead to the products, and those were at most 0.5 eV lower.", "As a test of the program alone, VASP made r²SCAN+rVV10 single points on the same structures for 1099 steps of smaller fragments without spin. Its barriers differed from our DFT code's by a mean 0.004 eV (0.6% of their mean size), and by at most 0.03."], "outcome": "The top is a saddle that was converged on DFT's forces, with a negative curvature along its mode. DFT relaxations from its two sides gave the structures before and after it. Those could stop at 0.05 eV/Å, so either may be a shelf and no true minimum.", "top_above_the_reactants_eV": {"rev-vdW-DF2": 1.95, "r²SCAN+rVV10": 2.1, "optB88-vdW": 1.99, "RPBE": 1.92, "range": "0.18 eV, 9% of their mean size (0.15 eV without RPBE)"}, "reaction_energy_eV": {"rev-vdW-DF2": 1.8, "r²SCAN+rVV10": 1.87, "optB88-vdW": 1.83, "RPBE": 1.71, "range": "0.16 eV, 9% of their mean size (0.07 eV without RPBE)", "signs": "agree"}, "rates": {"about": "By transition-state theory, at kT/h over the highest in free energy of the top and the two sides, with no tunnelling, diffusion or count of equivalent paths. Where two fragments meet, a constant is per site, and is to be multiplied by both coverages. The adsorbate's atoms vibrate harmonically on a rigid slab, with imaginary modes and those under 50 cm⁻¹ raised to that, which understates the entropy of what is loosely bound.", "°C": [200, 300, 400], "forward": {"rev-vdW-DF2_zero_point_change_to_the_top_eV": 0.03, "rev-vdW-DF2_prefactor_over_the_top_at_300_°C_per_s": "1.9e+13", "log10_rate_constant_per_s": {"rev-vdW-DF2": [-7.9, -4.2, -1.5], "r²SCAN+rVV10": [-9.5, -5.5, -2.7], "optB88-vdW": [-8.3, -4.5, -1.8], "RPBE": [-7.6, -3.9, -1.3], "range": [1.9, 1.6, 1.4], "range_without_RPBE": [1.6, 1.3, 1.2]}}, "backward": {"rev-vdW-DF2_zero_point_change_to_the_top_eV": -0.02, "rev-vdW-DF2_prefactor_over_the_top_at_300_°C_per_s": "9.4e+11", "log10_rate_constant_per_s": {"rev-vdW-DF2": [10.6, 10.8, 11.0], "r²SCAN+rVV10": [9.7, 10.1, 10.4], "optB88-vdW": [10.5, 10.8, 10.9], "RPBE": [9.9, 10.3, 10.5], "range": [0.9, 0.7, 0.6], "range_without_RPBE": [0.9, 0.7, 0.6]}}}, "in_rev-vdW-DF2": {"apart": {"BF*": "B to 4 Ir", "H*": "H to 2 Ir", "B*": "B to 4 Ir", "HF*": "no bond to the slab"}, "along_the_path": {"before": {"eV_against_the_top_on_the_structures_mesh": -1.43, "parting_B1–F2_Å": 1.34, "forming_F2–H3_Å": 2.34, "bonded": "B to 4 Ir; H to 1 Ir"}, "top": {"eV_against_the_top_on_the_structures_mesh": 0.0, "parting_B1–F2_Å": 2.01, "forming_F2–H3_Å": 0.97, "bonded": "B to 4 Ir"}, "after": {"eV_against_the_top_on_the_structures_mesh": -0.05, "parting_B1–F2_Å": 3.9, "forming_F2–H3_Å": 0.95, "bonded": "B to 4 Ir"}}, "at_the_top": {"bonds_to_the_slab_Å": {"B1–Ir(s)": [2.13, 2.13, 2.13, 2.13]}, "own_bonds_Å": {"F2–H3": 0.97}, "bader_charge_e": 0.34, "bader_charges_e": {"B1": 0.39, "F2": -0.7, "H3": 0.65}, "work_function_eV": {"clean": 5.53, "with_it": 5.57}, "d_band_centre_of_the_bonded_atoms_when_clean_eV": -2.06, "largest_move_of_a_slab_atom_Å": 0.07, "wavenumbers_cm-1": "94i 73 140 285 395 470 498 642 3139", "structure_Å": "B1 0.00 0.00 0.16; F2 0.68 0.83 1.87; H3 1.23 1.50 1.44; Ir(s) 1.53 -0.30 -1.29; Ir(s) -0.60 1.44 -1.29; Ir(s) -2.09 -0.38 0.03; Ir(s) 0.05 -2.13 0.03"}}, "run_times": ["a search for a fragment's poses with the learned potential PET-MAD (74 atoms): 150 s on 16 vCPUs (AMD EPYC).", "a search for a step's saddles with the learned potential PET-MAD (75 atoms): 1,135 s on 16 vCPUs (Intel Xeon).", "rev-vdW-DF2 search for a saddle and its ends in our DFT code, with the learned potential PET-MAD choosing the steps (75 atoms): 2,378 s on 16 vCPUs (Intel Xeon).", "rev-vdW-DF2 relaxation of a slab in our DFT code (72 atoms): 37 s on 16 vCPUs (AMD EPYC).", "rev-vdW-DF2 single point on a slab in our DFT code, with a search for lower electronic states, 3 runs (72 to 75 atoms): 23 to 378 s each on 16 vCPUs (AMD EPYC).", "r²SCAN+rVV10 single point on a slab in our DFT code, with a search for lower electronic states, 2 runs (72 to 75 atoms): 120 to 247 s each on 16 vCPUs (AMD EPYC, Intel Xeon).", "optB88-vdW single point on a slab in our DFT code, with a search for lower electronic states, 2 runs (72 to 75 atoms): 48 to 63 s each on 16 vCPUs (AMD EPYC).", "RPBE single point on a slab in our DFT code, with a search for lower electronic states, 2 runs (72 to 75 atoms): 37 to 106 s each on 16 vCPUs (AMD EPYC, Intel Xeon).", "searches for saddles and their ends with a learned potential, and not DFT (75 atoms): 48 s on one shared H100.", "rev-vdW-DF2 force constants of an adsorbate by finite differences in our DFT code (75 atoms): 296 s on 16 vCPUs (AMD EPYC)."]}